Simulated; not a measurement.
{"material": "amorphous SiO₂/largely crystalline HfO₂ with an oxide layer of 75% Ba and 25% Sr", "family": "dipole layers between amorphous silica and largely crystalline hafnia", "design": {"dopant": "Sr", "codopant": "Ba", "share": 75}, "added_cations_1e14_per_cm2": {"Ba": 5.44, "Sr": 1.81}, "method": "Learned potentials made this structure. NEP89 quenched the two films, and PET-MAD relaxed them, and then, with every mass set to 25 u, melted the middle of the stack at 5000 K, held it at 3200 K for 4.5 ps, cooled it to 1400 K in 9 ps and then to 100 K, and relaxed it. r²SCAN at 500 eV (PAW, Γ point, dipole correction) then relaxed it for up to 12 steps, towards 0.12 eV/Å. Atoms tagged 0 stayed where the potentials put them, and those tagged 2 moved as one body. The undoped stacks' and crystalline oxides' values were calculated beforehand in the DFT code, with the same PAW files. A threshold shift is the vacuum step of a blank, which is the same stack with a layer of HfO₂, less this stack's.", "check_against_measurements": "This method missed its check: for six elements, differences between mean shifts were 0.32 V off, where 0.25 was allowed and predicting no change gives 0.44. That supports a large change's direction, and not its size. The other quantities are unchecked. No measured shift was compared for Ba. Measured with Sr alone, in other stacks: the most negative of five caps of unknown dose (Kirsch et al., Applied Physics Letters, 2008), whose shifts were 0.25 to 0.6 V in size (Sivasubramani et al., VLSI Symposium 2007).", "limits": "There is no silicon channel, gate metal or fixed charge, and the layer was put at the interface by hand. The potentials have no explicit long-range electrostatics. PET-MAD's energies favour large dipoles more than r²SCAN's do, so it probably exaggerates differences between layers. The slab's free faces can set its gap. The melt's height is fixed by an assumed volume for each oxide, which the added thickness mostly repeats.", "note": "This is one small glass. Its step scatters from glass to glass by 0.6 to 1.2 V, depending on the layer, so only the mean of many is a prediction. A state's shares are as the DFT code divides it among the atoms, and another division would give other shares.", "zero_of_the_shifts": "The blank only adds HfO₂ to HfO₂, which should shift nothing, yet its vacuum step lies 0.26 ± 0.05 V from that of the stack with no layer, for an unknown cause. So the zero of these shifts is unsure by about that much, and those from the blank were mostly more negative than the measured ones.", "threshold_shift_of_all_cells_V": {"mean": -1.369, "standard_error": 0.078, "cells": 128, "mean_from_the_stack_with_no_layer": -1.104}, "r2SCAN": {"vacuum_step_hafnia_less_silica_eV": -0.29, "slab_gap_eV": 3.918, "highest_filled_state_shares": {"Si": 0.0, "O": 0.86, "Hf": 0.01, "Ba": 0.11, "Sr": 0.01}, "lowest_empty_state_shares": {"Si": 0.0, "O": 0.46, "Hf": 0.51, "Ba": 0.03, "Sr": 0.0}, "threshold_shift_V": -1.25, "largest_force_left_eV_per_angstrom": 0.463, "dopants": {"Ba": {"effective_coordination_number": 5.04, "oxygen_bond_angstrom": 2.68, "share_of_its_oxygens_on_Si": 0.44, "share_of_its_oxygens_on_Hf": 0.7}, "Sr": {"effective_coordination_number": 5.37, "oxygen_bond_angstrom": 2.475, "share_of_its_oxygens_on_Si": 0.09, "share_of_its_oxygens_on_Hf": 0.91}}, "Si_O_Si_bridges": 42, "oxygens_on_one_Si": 12, "O_O_bonds": 0}, "structure_from_the_learned_potentials": {"cell_angstrom": [10.5, 10.5, 30.0], "elements": "Si O Si O O O O Si Si Si O Si Si O O O O O Si O O O Si Si O O Si O O Si Si O Si O O O O O Si O O Si O O O O O Si Si O O O O Si Si O O O O O O Si Si O O O O Si O Si O O O Hf Hf O Hf Hf O Hf Hf O O O O O O O O O Hf Hf Hf O O O O O O O Hf Hf Hf Hf O O O O Hf O O O Hf O O Hf O O O O O Hf O O O O O Hf O O O O Hf O Hf Hf Hf Hf O O O O O Hf O Ba O O Sr Ba O O Sr Ba Ba O O Ba Ba O", "tags": "1111100100001101100111010101011000010011100001010010110000011100101110112221112112112111112221111212111212121111121222121121221211121111121112211111111111111111", "positions_angstrom": [[6.419, 6.825, 9.858], [0.739, 9.079, 13.099], [1.005, 3.731, 10.651], [0.202, 1.067, 12.448], [7.379, 0.248, 10.187], [4.228, 0.771, 6.178], [3.615, 0.023, 8.532], [10.206, 6.273, 10.298], [8.544, 1.323, 6.293], [1.654, 8.799, 6.798], [7.317, 7.693, 6.275], [6.32, 3.353, 6.33], [3.593, 7.109, 15.322], [7.195, 3.368, 10.194], [10.498, 6.438, 8.719], [6.501, 5.756, 11.087], [8.884, 5.401, 10.543], [3.289, 8.769, 6.629], [4.272, 9.977, 7.147], [6.915, 8.227, 10.45], [4.055, 8.316, 16.336], [4.268, 7.204, 13.886], [1.027, 1.058, 6.009], [5.851, 3.226, 9.308], [3.034, 5.487, 8.194], [4.674, 2.619, 10.324], [7.544, 6.204, 6.917], [10.37, 7.74, 10.932], [8.376, 9.32, 8.158], [3.763, 3.416, 11.446], [7.65, 4.572, 11.241], [3.107, 3.1, 7.304], [0.102, 6.146, 7.139], [7.594, 2.522, 5.745], [7.888, 10.376, 5.878], [10.266, 2.711, 10.667], [9.104, 5.886, 6.61], [1.35, 9.315, 8.339], [3.672, 2.052, 14.183], [9.872, 0.165, 9.967], [0.798, 5.282, 11.067], [2.081, 4.222, 7.839], [1.308, 1.248, 7.614], [0.946, 4.78, 6.832], [2.177, 1.953, 5.231], [2.16, 3.123, 11.617], [8.712, 1.345, 7.938], [7.256, 9.551, 11.331], [7.343, 9.203, 6.878], [6.665, 4.953, 6.337], [4.277, 3.081, 12.952], [1.139, 9.95, 5.751], [6.113, 10.007, 12.333], [4.094, 5.571, 9.409], [8.544, 0.18, 9.062], [5.803, 9.532, 7.27], [6.145, 2.661, 7.808], [0.892, 7.412, 6.489], [7.179, 6.339, 8.496], [7.776, 4.04, 12.722], [1.46, 3.63, 9.15], [0.255, 1.151, 10.874], [2.012, 0.276, 8.726], [4.918, 3.121, 5.493], [3.676, 4.971, 10.878], [10.025, 1.533, 5.649], [1.752, 0.779, 10.24], [9.941, 8.308, 12.431], [5.297, 4.669, 8.882], [3.613, 2.255, 6.004], [4.774, 7.04, 9.617], [8.657, 9.32, 12.153], [1.988, 9.529, 22.92], [8.994, 7.858, 24.051], [0.255, 5.421, 22.442], [0.572, 5.79, 20.407], [8.931, 2.46, 21.777], [1.079, 0.311, 14.056], [9.004, 4.432, 22.948], [2.139, 8.875, 16.982], [5.127, 7.33, 20.202], [7.245, 6.613, 24.178], [2.256, 10.39, 18.578], [7.253, 3.577, 21.275], [5.492, 1.466, 23.625], [1.56, 4.639, 18.022], [5.255, 6.249, 18.484], [0.18, 8.85, 16.73], [6.721, 3.884, 17.488], [2.154, 0.064, 15.844], [3.735, 0.13, 23.458], [7.236, 0.13, 23.469], [5.492, 7.866, 24.044], [3.524, 8.67, 20.446], [3.828, 3.473, 21.468], [9.617, 5.136, 15.504], [9.516, 2.268, 19.78], [3.747, 9.052, 24.761], [5.768, 9.176, 19.499], [8.995, 1.462, 23.641], [0.391, 0.615, 19.467], [2.566, 1.686, 17.058], [3.476, 5.214, 17.952], [3.755, 5.424, 22.441], [3.58, 5.977, 20.432], [1.994, 1.466, 23.623], [7.013, 6.25, 20.476], [1.983, 6.959, 22.244], [9.12, 10.086, 16.487], [3.769, 0.878, 21.534], [9.901, 0.793, 15.084], [4.39, 0.552, 17.656], [2.103, 2.563, 21.898], [5.505, 4.438, 22.938], [9.283, 10.387, 18.494], [0.234, 0.128, 23.468], [5.485, 6.958, 22.238], [3.744, 6.611, 24.181], [7.256, 1.009, 16.804], [0.24, 9.048, 24.769], [5.494, 1.754, 19.666], [4.193, 0.017, 19.664], [7.234, 9.051, 24.769], [9.211, 4.716, 18.657], [2.004, 4.436, 22.939], [0.245, 6.607, 24.188], [7.319, 1.01, 21.653], [7.26, 5.422, 22.44], [0.273, 3.512, 21.549], [7.899, 7.07, 17.75], [3.039, 0.748, 13.377], [5.494, 9.531, 22.909], [5.769, 2.119, 17.626], [0.52, 9.001, 20.099], [7.322, 5.471, 18.614], [0.38, 3.84, 19.452], [5.592, 2.47, 21.732], [1.991, 7.861, 24.049], [2.38, 2.566, 15.085], [0.728, 1.921, 17.7], [0.174, 0.854, 21.582], [8.997, 6.955, 22.243], [8.988, 9.525, 22.923], [1.806, 7.549, 20.265], [7.915, 8.93, 15.561], [3.808, 8.933, 12.137], [3.782, 5.657, 16.063], [2.257, 7.235, 18.289], [6.113, 9.093, 17.067], [8.449, 8.744, 20.351], [9.576, 7.027, 13.286], [1.8, 2.275, 19.923], [10.339, 6.489, 17.304], [0.979, 5.347, 14.006], [7.079, 1.58, 13.645], [1.969, 7.386, 15.396], [3.897, 3.225, 17.65], [7.584, 6.38, 14.59], [9.153, 2.995, 16.597], [4.941, 1.84, 15.156]]}, "structure_after_r2SCAN": {"cell_angstrom": [10.5, 10.5, 30.0], "elements": "Si O Si O O O O Si Si Si O Si Si O O O O O Si O O O Si Si O O Si O O Si Si O Si O O O O O Si O O Si O O O O O Si Si O O O O Si Si O O O O O O Si Si O O O O Si O Si O O O Hf Hf O Hf Hf O Hf Hf O O O O O O O O O Hf Hf Hf O O O O O O O Hf Hf Hf Hf O O O O Hf O O O Hf O O Hf O O O O O Hf O O O O O Hf O O O O Hf O Hf Hf Hf Hf O O O O O Hf O Ba O O Sr Ba O O Sr Ba Ba O O Ba Ba O", "tags": "1111100100001101100111010101011000010011100001010010110000011100101110112221112112112111112221111212111212121111121222121121221211121111121112211111111111111111", "positions_angstrom": [[6.418, 6.763, 9.87], [0.698, 9.116, 12.941], [0.968, 3.755, 10.632], [0.195, 1.191, 12.409], [7.349, 0.209, 10.167], [4.228, 0.771, 6.178], [3.615, 0.023, 8.532], [10.156, 6.27, 10.284], [8.544, 1.323, 6.293], [1.654, 8.799, 6.798], [7.317, 7.693, 6.275], [6.32, 3.353, 6.33], [3.591, 6.779, 15.246], [7.176, 3.308, 10.168], [10.498, 6.438, 8.719], [6.526, 5.692, 11.097], [8.881, 5.324, 10.496], [3.289, 8.769, 6.629], [4.272, 9.977, 7.147], [6.985, 8.15, 10.402], [3.936, 7.815, 16.467], [4.588, 6.944, 14.026], [1.027, 1.058, 6.009], [5.817, 3.19, 9.315], [3.034, 5.487, 8.194], [4.634, 2.592, 10.327], [7.544, 6.204, 6.917], [10.236, 7.755, 10.859], [8.376, 9.32, 8.158], [3.708, 3.365, 11.459], [7.668, 4.486, 11.215], [3.107, 3.1, 7.304], [0.102, 6.146, 7.139], [7.594, 2.522, 5.745], [7.888, 10.376, 5.878], [10.223, 2.743, 10.575], [9.104, 5.886, 6.61], [1.35, 9.315, 8.339], [3.551, 1.882, 14.138], [9.858, 0.171, 9.977], [0.786, 5.314, 11.038], [2.081, 4.222, 7.839], [1.308, 1.248, 7.614], [0.946, 4.78, 6.832], [2.177, 1.953, 5.231], [2.096, 3.132, 11.615], [8.712, 1.345, 7.938], [7.204, 9.482, 11.282], [7.343, 9.203, 6.878], [6.665, 4.953, 6.337], [4.174, 2.976, 12.971], [1.139, 9.95, 5.751], [6.001, 9.848, 12.253], [4.08, 5.542, 9.43], [8.544, 0.18, 9.062], [5.803, 9.532, 7.27], [6.145, 2.661, 7.808], [0.892, 7.412, 6.489], [7.179, 6.339, 8.496], [7.817, 3.928, 12.68], [1.501, 3.625, 9.155], [0.241, 1.199, 10.84], [2.012, 0.276, 8.726], [4.918, 3.121, 5.493], [3.669, 4.932, 10.897], [10.025, 1.533, 5.649], [1.732, 0.815, 10.214], [9.885, 8.302, 12.388], [5.286, 4.646, 8.9], [3.613, 2.255, 6.004], [4.776, 6.999, 9.658], [8.581, 9.318, 12.157], [1.656, 9.012, 22.619], [8.662, 7.341, 23.749], [-0.077, 4.904, 22.14], [0.24, 5.299, 20.1], [8.586, 1.954, 21.499], [1.008, 0.312, 13.979], [8.672, 3.915, 22.646], [1.964, 8.519, 16.726], [4.797, 6.816, 19.903], [6.913, 6.096, 23.877], [1.975, 9.965, 18.4], [6.924, 3.063, 20.998], [5.161, 0.949, 23.323], [1.166, 3.992, 17.697], [4.893, 5.686, 18.215], [0.011, 8.492, 16.49], [6.443, 3.462, 17.115], [1.995, -0.224, 15.735], [3.404, -0.387, 23.156], [6.905, -0.387, 23.167], [5.16, 7.349, 23.742], [3.211, 8.162, 20.127], [3.481, 2.964, 21.162], [9.481, 4.95, 15.398], [9.17, 1.765, 19.508], [3.415, 8.535, 24.459], [5.498, 8.66, 19.267], [8.663, 0.945, 23.339], [-0.005, 0.07, 19.192], [2.176, 1.311, 17.15], [3.061, 4.778, 17.721], [3.423, 4.908, 22.139], [3.215, 5.474, 20.113], [1.662, 0.949, 23.321], [6.678, 5.741, 20.17], [1.652, 6.442, 21.942], [9.008, 9.827, 16.264], [3.409, 0.371, 21.232], [9.692, 0.577, 14.827], [4.115, 0.118, 17.418], [1.768, 2.024, 21.56], [5.173, 3.922, 22.636], [8.844, 9.796, 18.284], [-0.098, -0.389, 23.166], [5.154, 6.441, 21.936], [3.413, 6.094, 23.88], [7.051, 0.689, 16.505], [-0.092, 8.531, 24.467], [5.185, 1.282, 19.407], [3.965, -0.465, 19.393], [6.902, 8.534, 24.468], [8.821, 4.292, 18.424], [1.672, 3.919, 22.638], [-0.087, 6.09, 23.886], [7.005, 0.482, 21.357], [6.928, 4.905, 22.139], [-0.052, 2.996, 21.252], [7.484, 6.648, 17.439], [3.058, 0.572, 13.289], [5.162, 9.014, 22.607], [5.461, 1.719, 17.224], [0.162, 8.475, 19.792], [6.933, 5.026, 18.277], [-0.037, 3.395, 19.193], [5.259, 1.966, 21.418], [1.659, 7.344, 23.748], [2.162, 2.237, 14.967], [0.197, 1.166, 17.355], [-0.102, 0.362, 21.282], [8.666, 6.438, 21.941], [8.656, 9.008, 22.622], [1.496, 7.075, 19.987], [7.806, 8.706, 15.324], [3.7, 8.696, 12.37], [3.324, 5.249, 15.819], [1.86, 6.726, 17.983], [6.034, 8.752, 16.873], [8.054, 8.241, 20.141], [9.586, 6.995, 13.226], [1.469, 1.803, 19.487], [9.931, 6.239, 17.283], [0.857, 5.165, 13.97], [7.056, 1.285, 13.588], [2.069, 7.342, 14.924], [3.59, 2.824, 17.499], [7.462, 6.223, 14.346], [8.902, 2.762, 16.26], [4.83, 1.678, 15.12]]}, "run_times": ["melt and quench of 2 cells with the learned potential PET-MAD, 64 runs (160 atoms): 3,698 to 8,943 s each on 4 vCPUs (AMD EPYC, Intel Xeon).", "r²SCAN relaxation, 128 runs (160 atoms): 133 to 767 s each on 16 vCPUs (AMD EPYC, Intel Xeon).", "HSE06 single point, 4 runs (160 atoms): 456 to 1,087 s each on 16 vCPUs (AMD EPYC, Intel Xeon)."]}